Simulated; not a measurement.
{"formula": "Ag5F2", "space_group": "C2/m", "property": "electric field gradients and quadrupole couplings", "method": {"name": "r²SCAN", "program": "dft", "known_error": "In our tests on 74 crystals, 83 quadrupole couplings of various elements lay typically 10% from the measured ones, and within 25% four times in five, though small ones can be far off."}, "notes": ["The gradients are for atoms at rest. Vzz is the tensor's principal value of largest size. A site's number counts its element's sites in the structure's order."], "caution": "Some of these results are doubtful; see the notes after them.", "structure": {"cell": {"a": 9.884, "b": 2.94, "c": 8.477, "beta": 117.27}, "sites": [["Ag", "2a", 0, 0, 0], ["Ag", "4i", 0.2078, 0, 0.8454], ["Ag", "4i", 0.4294, 0, 0.6828], ["F", "4i", 0.1576, 0, 0.5594]], "relaxed_in": "r²SCAN", "starting_structure": "a calculated one from the Alexandria database"}, "values": {"sites": {"Ag1": {"Vzz_1e21_V_per_m2": -4.54, "asymmetry": 0.78, "Vzz_axis": "at 39° to its shortest bond (to Ag)"}, "Ag2": {"Vzz_1e21_V_per_m2": -5.74, "asymmetry": 0.14, "Vzz_axis": "towards a neighbouring F"}, "Ag3": {"Vzz_1e21_V_per_m2": -5.76, "asymmetry": 0.32, "Vzz_axis": "at 43° to its shortest bond (to F)"}, "F": {"Vzz_1e21_V_per_m2": 8.37, "asymmetry": 0.14}}}, "ground_state": {"method": "r²SCAN", "program": "dft", "energy_above_hull_meV_per_atom": 51, "magnetic_order": "none"}, "notes_on_the_results": {"notes": ["At Ag1, a coarser mesh of k-points changes the gradient by 5%.", "By Löwdin's projections, Ag1's d orbitals hold 9.88 electrons, and dxy + dx²−y² − (dxz + dyz)/2 − dz² is +0.01, with z along the axis of Vzz; Ag2's d orbitals hold 9.86 electrons, and dxy + dx²−y² − (dxz + dyz)/2 − dz² is +0.02, with z along the axis of Vzz; Ag3's d orbitals hold 9.86 electrons, and dxy + dx²−y² − (dxz + dyz)/2 − dz² is +0.03, with z along the axis of Vzz. These counts move charge from anions to cations, so they compare only between sites with like neighbours, and to about 0.03 electron. A positive imbalance makes Vzz more positive, but uneven p orbitals, which aren't counted, often outweigh it.", "At F, a coarser mesh of k-points may change the gradient by up to a quarter, or by 0.04 × 10²¹ V/m² where it is small."]}, "run_times": {"this_property": ["r²SCAN single point with electric field gradients, 2 runs (7 atoms): 16 s (1,800 k-points) and 31 s (3,780 k-points) on 16 vCPUs (AMD EPYC).", "r²SCAN single point (7 atoms, 800 k-points): 38 s on 4 vCPUs (AMD EPYC).", "Together these used 15 vCPU-minutes."]}}